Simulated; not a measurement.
{"formula": "Ba3GeO", "space_group": "Pm-3m", "property": "band gap", "method": {"name": "HSE06, without phonons or spin–orbit coupling", "program": "dft", "known_error": "In our tests HSE06 closed several narrow gaps, of up to 0.3 eV, and an optical one of 0.75 eV. A zero can also be false where the real crystal has a lower symmetry."}, "notes": ["The calculation keeps the crystal's symmetry, so it could miss a gap that needs orbitals or charges to order, or atoms to pair."], "caution": "The crystal's structure or ground state is in some doubt; see the notes after the results.", "values": {"band_gap_eV": 0.0}, "measured": ["Measured on Ba3GeO (orthorhombic inverse perovskite, Pnma): band gap 0.58 eV (ceramic, 300 K, diffuse reflectance).", "Measured on Ba3GeO (Pnma): optical gap 0.58 eV (at an unstated temperature, by diffuse reflectance, on a polycrystal)."], "structure": {"cell": {"a": 5.343}, "sites": [["Ba", "3c", 0, 0.5, 0.5], ["Ge", "1a", 0, 0, 0], ["O", "1b", 0.5, 0.5, 0.5]], "relaxed_in": "r²SCAN+rVV10", "starting_structure": "a calculated one from the Open Quantum Materials Database"}, "ground_state": {"method": "r²SCAN+rVV10", "program": "dft", "energy_above_hull_meV_per_atom": 35, "band_gap_eV": 0.0, "magnetic_order": "none"}, "notes_on_the_results": {"notes": ["The valence and conduction bands overlap, by at least 0.21 eV.", "The remaining notes are on the crystal's structure and ground state.", "The crystal lies 35 meV per atom above another structure of this formula, one from the Materials Project in space group Pnma.", "The ground state's bands, in r²SCAN+rVV10, touch or overlap only slightly, and that functional can close a real gap."]}, "run_times": {"this_property": ["HSE06 single point with band energies (5 atoms, 5×5×5 k-mesh, bands at 2 k-points): 10 s on 16 vCPUs (AMD EPYC)."]}}